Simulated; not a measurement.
{"formula": "Ba2In3Ga5", "space_group": "P-4m2", "property": "electric field gradients and quadrupole couplings", "method": {"name": "r²SCAN", "program": "dft", "known_error": "In our tests on 74 crystals, 83 quadrupole couplings of various elements lay typically 10% from the measured ones, and within 25% four times in five, though small ones can be far off."}, "notes": ["Spin–orbit coupling is left out, which can move the gradients at and beside In. In our tests it moved some heavy elements' by next to nothing, and Bi's in Bi₂Se₃ by over half."], "caution": "Some of these results are doubtful; see the notes after them.", "values": {"sites": null}, "structure": {"cell": {"a": 4.755, "c": 11.235}, "sites": [["Ba", "2g", 0, 0.5, 0.2697], ["In", "1a", 0, 0, 0], ["In", "2g", 0, 0.5, 0.8542], ["Ga", "1b", 0.5, 0.5, 0], ["Ga", "1c", 0.5, 0.5, 0.5], ["Ga", "1d", 0, 0, 0.5], ["Ga", "2g", 0, 0.5, 0.6117]], "relaxed_in": "r²SCAN", "starting_structure": "a calculated one from the Alexandria database"}, "ground_state": {"method": "r²SCAN", "program": "dft", "energy_above_hull_meV_per_atom": 31, "magnetic_order": "none"}, "notes_on_the_results": {"notes": ["The gradients are for atoms at rest. Vzz is the tensor's principal value of largest size, in 10²¹ V/m², and η its asymmetry. C_Q is the size of eQVzz/h, for ⁶⁹Ga, which has spin 3/2 and Q = +171 mb (Stone, IAEA, INDC(NDS)-0833, 2021). A site's number counts its element's sites in the structure's order. None is given as a value, since a gradient at Ga didn't settle.", "At Ga1, Vzz = −6.12 along c and η = 0, so ⁶⁹Ga has C_Q = 25.3 MHz and its NQR line at 12.7 MHz.", "At Ga2, Vzz = −5.34 along c and η = 0, so ⁶⁹Ga has C_Q = 22.1 MHz and its NQR line at 11.0 MHz.", "At Ga3, Vzz = −5.40 along c and η = 0, so ⁶⁹Ga has C_Q = 22.3 MHz and its NQR line at 11.2 MHz.", "The gradient at Ga4 didn't settle, since its Vzz of about −0.03 changes by 0.18 on a coarser mesh of k-points.", "By Löwdin's projections, Ga1's p orbital along the axis of Vzz holds 0.76 electrons, and the two across it 0.60 each on average; Ga2's p orbital along the axis of Vzz holds 0.73 electrons, and the two across it 0.60 each on average; Ga3's p orbital along the axis of Vzz holds 0.73 electrons, and the two across it 0.60 each on average. These counts move charge from anions to cations, so they compare only between sites with like neighbours, and to about 0.03 electron. In our tests an imbalance of under 0.2 electron followed the gradient poorly.", "Vzz at other sites: Ba +3.19, In1 −10.3, In2 +4.53.", "At another element's site that isn't called unsure, a coarser mesh of k-points may change the gradient by up to a quarter, or by 0.04 × 10²¹ V/m² where it is small."]}, "run_times": {"this_property": ["r²SCAN single point with electric field gradients, 2 runs (10 atoms): 22 s (726 k-points) and 25 s (1,440 k-points) on 16 vCPUs (AMD EPYC).", "r²SCAN single point (10 atoms, 384 k-points): 43 s on 4 vCPUs (AMD EPYC).", "Together these used 15 vCPU-minutes."]}}